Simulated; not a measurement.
{"material": "Ni2HfAl", "structure_type": "Heusler", "space_group": "Fm-3m (225)", "method": "Plane-wave PAW DFT, on a perfect, fully ordered crystal. r²SCAN, PBEsol and RPBE each relaxed it at 0 K within its space group, and searched its primitive cell for a lower electronic or magnetic state. Each keeps its own lattice. The main method is r²SCAN, whose lattice and moments any further method takes, with no such search. Spin–orbit coupling is left out unless it's named. Each film or square line is a flawless single crystal at 295 K, with the bulk's bands, and with walls that are assumed to scatter every electron diffusely. Grain boundaries, liners, surface states and confinement are left out, so the narrowest widths only show that model's limit. It's solved in the relaxation-time approximation, in which each state takes the transport time of the nearest patch of the Fermi surface in the bulk's full Boltzmann solution for scattering by phonons. A mean is over 192 evenly spread orientations, as for long grains in series.", "lab_check": "This model passed its lab check on elemental metals' films. With diffuse faces the main method differed from 16 measured rises in resistivity of thin single-crystal films, of 6 elemental metals and nearly all from one laboratory, by 39% on average (12 too low), where our limit for passing is 50%, and gave about half of the one magnet's. It differed from 12 less certain values by a factor of 1.5 on average. An earlier study of this model missed a stricter limit on more films. Lines are unchecked. No compound has a firm check.", "conventional_cell_by_method": {"r²SCAN": {"a_A": 6.0422}, "PBEsol": {"a_A": 6.0226}, "RPBE": {"a_A": 6.1457}}, "primitive_cell_in_r²SCAN": {"vectors_A": [[0.0, 3.0211, 3.0211], [3.0211, 0.0, 3.0211], [3.0211, 3.0211, 0.0]], "fractional_sites": [["Hf", 0.5, 0.5, 0.5], ["Al", 0.0, 0.0, 0.0], ["Ni", 0.75, 0.75, 0.75], ["Ni", 0.25, 0.25, 0.25]]}, "largest_difference_from_a_fuller_solution_on_the_Cartesian_axes_at_5_to_20_nm_percent": {"r²SCAN": 0.2, "PBEsol": 0.3, "RPBE": 0.3, "r²SCAN with spin–orbit coupling": 0.2}, "widths_nm": [2, 3, 4, 5, 7, 10, 15, 20, 30, 50], "mean_resistivity_uohm_cm": {"r²SCAN": {"bulk": 38.5, "film": [65.8, 56.5, 51.8, 49.0, 45.8, 43.4, 41.7, 40.8, 40.0, 39.4], "line": [91.1, 73.1, 64.2, 58.8, 52.7, 48.2, 44.8, 43.1, 41.5, 40.3]}, "PBEsol": {"bulk": 35.7, "film": [62.6, 53.5, 48.8, 46.0, 42.9, 40.5, 38.8, 38.0, 37.2, 36.5], "line": [87.4, 69.7, 60.9, 55.6, 49.6, 45.2, 41.8, 40.2, 38.6, 37.4]}, "RPBE": {"bulk": 36.2, "film": [63.8, 54.5, 49.7, 46.8, 43.6, 41.2, 39.4, 38.6, 37.7, 37.1], "line": [89.5, 71.3, 62.2, 56.7, 50.5, 46.0, 42.5, 40.9, 39.3, 38.0]}, "r²SCAN with spin–orbit coupling": {"bulk": 39.1, "film": [67.9, 58.2, 53.2, 50.2, 46.8, 44.3, 42.5, 41.6, 40.7, 40.1], "line": [94.5, 75.6, 66.2, 60.5, 54.1, 49.4, 45.8, 44.0, 42.3, 41.0]}}, "least_and_most_of_the_orientations_tried_in_r²SCAN_uohm_cm": {"film": {"5 nm": [43.2, 54.3], "10 nm": [40.9, 45.8], "20 nm": [39.7, 41.9]}, "line": {"5 nm": [47.9, 62.9], "10 nm": [43.4, 50.1], "20 nm": [41.0, 44.0]}}, "by_top_face_in_r²SCAN_uohm_cm": {"(001), with the current along [110]": {"film": {"5 nm": 43.2, "10 nm": 40.9, "20 nm": 39.7}, "line": {"5 nm": 59.2, "10 nm": 48.2, "20 nm": 43.1}}, "(001), with the current at right angles to [110]": {"film": {"5 nm": 43.2, "10 nm": 40.9, "20 nm": 39.7}, "line": {"5 nm": 59.2, "10 nm": 48.2, "20 nm": 43.1}}, "(110), with the current along [1-10]": {"film": {"5 nm": 54.3, "10 nm": 45.8, "20 nm": 41.9}, "line": {"5 nm": 59.2, "10 nm": 48.2, "20 nm": 43.1}}, "(110), with the current at right angles to [1-10]": {"film": {"5 nm": 43.8, "10 nm": 41.1, "20 nm": 39.8}, "line": {"5 nm": 47.9, "10 nm": 43.4, "20 nm": 41.0}}, "(111), with the current along [10-1]": {"film": {"5 nm": 51.7, "10 nm": 44.6, "20 nm": 41.4}, "line": {"5 nm": 60.5, "10 nm": 49.1, "20 nm": 43.6}}, "(111), with the current at right angles to [10-1]": {"film": {"5 nm": 51.7, "10 nm": 44.6, "20 nm": 41.4}, "line": {"5 nm": 59.8, "10 nm": 48.6, "20 nm": 43.3}}}, "mean_resistivity_of_a_10_nm_line": {"range_across_methods_as_percent_of_their_mean": 8.8, "over_copper's_in_the_same_functional": {"r²SCAN": 5.93, "PBEsol": 5.63, "RPBE": 5.29, "r²SCAN with spin–orbit coupling": 6.08}}, "mean_resistivity_of_a_5_nm_line": {"range_across_methods_as_percent_of_their_mean": 8.5, "over_copper's_in_the_same_functional": {"r²SCAN": 4.05, "PBEsol": 3.87, "RPBE": 3.67, "r²SCAN with spin–orbit coupling": 4.17}}, "run_times": ["r²SCAN relaxation of the crystal, with a search for lower electronic states, in the DFT code (4 atoms): 31 s on 32 vCPUs (AMD EPYC).", "PBEsol relaxation of the crystal, with a search for lower electronic states, in the DFT code (4 atoms): 34 s on 32 vCPUs (AMD EPYC).", "RPBE relaxation of the crystal, with a search for lower electronic states, in the DFT code (4 atoms): 29 s on 32 vCPUs (AMD EPYC).", "r²SCAN phonons and phonon-limited resistivity, in the DFT code (4 atoms): 377 s on 32 vCPUs (AMD EPYC).", "PBEsol phonons and phonon-limited resistivity, in the DFT code (4 atoms): 345 s on 32 vCPUs (AMD EPYC).", "RPBE phonons and phonon-limited resistivity, in the DFT code (4 atoms): 322 s on 32 vCPUs (AMD EPYC).", "r²SCAN with spin–orbit coupling phonons and phonon-limited resistivity, in the DFT code (4 atoms): 1,612 s on 32 vCPUs (AMD EPYC)."]}